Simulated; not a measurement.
{"formula": "BaReCl6", "space_group": "R-3", "property": "effective masses", "method": {"name": "r²SCAN+rVV10 without spin–orbit coupling or phonons, as the bare bands' conductivity masses, averaged over each edge's carriers at 300 K", "program": "The DFT code and BoltzTraP2 26.3.1"}, "notes": ["A carrier's mass is the harmonic mean over directions.", "The distance to the next band is the least at one k-point, among the states within 0.1 eV of the edge.", "The masses are averaged over magnetic domains.", "Spin–orbit coupling on its heavy atoms can change the masses markedly.", "The moments are held in their order, which a real crystal may have lost at 300 K. Another order, even of nearly the same energy, can halve or double a heavy mass.", "The remaining notes are on the crystal's structure and ground state.", "Without a U, the gap in r²SCAN+rVV10 of a compound with moments on an open d shell can be several times too narrow.", "With spin–orbit coupling a gap in r²SCAN+rVV10 is usually too narrow, so it needn't be nearer the real one than the gap without.", "The magnetic orders were compared without spin–orbit coupling, which is strong on Re, and can change which is lowest.", "r²SCAN+rVV10 can choose the wrong magnetic order, or give one to a crystal that really has none."], "caution": "Some of these results are doubtful; see the notes after them.", "values": {"electron_mass_mₑ": 4.3, "electron_masses_by_direction_mₑ": {"in the ab plane": 4.8, "along c": 3.5}, "electron_density_of_states_mass_mₑ": 4.8, "effective_density_of_conduction_states_at_300_K_per_cm3": 2.6e+20, "distance_to_the_next_conduction_band_of_its_spin_eV": 0.0, "hole_mass_mₑ": 4.4, "hole_masses_by_direction_mₑ": {"in the ab plane": 4.3, "along c": 4.6}, "hole_density_of_states_mass_mₑ": 4.4, "effective_density_of_valence_states_at_300_K_per_cm3": 2.3e+20, "distance_to_the_next_valence_band_of_its_spin_eV": 0.05}, "structure": {"cell": {"a": 6.508, "c": 18.135}, "sites": [["Ba", "3a", 0, 0, 0], ["Re", "3b", 0, 0, 0.5], ["Cl", "18f", 0.0086, 0.4085, 0.0921]], "relaxed_in": "r²SCAN+rVV10", "starting_structure": "a calculated one from the Alexandria database"}, "ground_state": {"method": "r²SCAN+rVV10", "program": "dft", "energy_above_hull_meV_per_atom": 23, "magnetic_order": "antiferromagnetic"}, "notes_on_the_results": {"notes": ["The magnetic cell is twice as large as the crystal's primitive cell. That folds the bands, so the next band can be the same one, brought from another wavevector."], "on_the_method": {"known_error": "We have no test on magnets or on bands as narrow as its electrons' and holes', whose masses depend strongly on the functional, and whose real carriers often hop as small polarons."}}, "run_times": {"this_property": ["r²SCAN+rVV10 single point with band energies, 5 runs (16 atoms, 100 k-points, spin-polarised): from 42 s (bands at 71 k-points) to 62 s (bands at 320 k-points) on 16 vCPUs (Intel Xeon), summing to 4.2 min.", "BoltzTraP2, band interpolation and Boltzmann transport (16 atoms, 12 bands, 599 irreducible k-points): 6 s on 4 vCPUs (AMD EPYC).", "Together these used 67 vCPU-minutes."]}}